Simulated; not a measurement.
{"series": "Capture at the levels of Ru_In in bixbyite In₂O₃", "what_changes": "the charge", "about": "These values are gathered from the members' own records, and the series may have further members that aren't given here. A pair of members is compared in the methods that have both. The methods disagree on it if two put it in opposite orders, each by more than any stated margin, and it's otherwise too close to tell if one is within that margin. Signs are counted likewise. A percentage is null where the mean size is within the margin. Agreement between methods doesn't show that they're right.", "quantities": [{"quantity": "the level above the valence band, in eV", "methods_and_checks": ["DFT, in supercells of 120 to 224 sites, with the screened hybrid HSE06, r²SCAN with 1/ε∞ of exact exchange (DD-r²SCAN), the middle-range hybrid HISS and plain r²SCAN. Each has its own band edges and its own curves, along the line between the two charges' minima. A small v is a vacancy. HSE06's levels passed their lab check, missing 55 measured ones, mostly in Si, Ge and GaN, by 0.13 eV on average (10% of the gap), while HISS's and r²SCAN's failed it. HSE06's differences within a host missed by 0.14 eV, nearly their own mean size, its only three in oxides were about 0.4 eV too shallow, and no gate oxide or silicon nitride was checked."], "members": [{"member": "(+2/+1)", "note": "It lies on site 1 of In's 2 kinds (6 O at a mean 2.18 Å in the crystal).", "HSE06": 1.34, "DD-r²SCAN": 1.79, "HISS": 1.53, "r²SCAN": 0.96}, {"member": "(+1/0)", "note": "It lies on site 1 of In's 2 kinds (6 O at a mean 2.18 Å in the crystal). Its own record has further notes. It's outside the gap in r²SCAN.", "HSE06": 2.47, "DD-r²SCAN": 2.94, "HISS": 2.78, "r²SCAN": 1.97}], "agreement": {"margin": 0.03, "all methods": {"on_each_member's_sign": {"disagree": 0}, "on_each_pair's_order": {"disagree": 0}}, "DD-r²SCAN against HSE06": {"on_each_member's_sign": {"disagree": 0}, "on_each_pair's_order": {"disagree": 0}, "mean_difference": 0.46, "mean_absolute_difference_as_percent_of_the_mean_size": 24.1, "mean_absolute_difference_in_changes_between_members_as_percent_of_their_mean_size": 1.8}, "HISS against HSE06": {"on_each_member's_sign": {"disagree": 0}, "on_each_pair's_order": {"disagree": 0}, "mean_difference": 0.25, "mean_absolute_difference_as_percent_of_the_mean_size": 13.1, "mean_absolute_difference_in_changes_between_members_as_percent_of_their_mean_size": 10.6}, "r²SCAN against HSE06": {"on_each_member's_sign": {"disagree": 0}, "on_each_pair's_order": {"disagree": 0}, "mean_difference": -0.44, "mean_absolute_difference_as_percent_of_the_mean_size": 23.1, "mean_absolute_difference_in_changes_between_members_as_percent_of_their_mean_size": 10.6}}}, {"quantity": "the mean of the two charges' relaxation energies, in eV", "methods_and_checks": ["DFT, in supercells of 120 to 224 sites, with the screened hybrid HSE06, r²SCAN with 1/ε∞ of exact exchange (DD-r²SCAN), the middle-range hybrid HISS and plain r²SCAN. Each has its own band edges and its own curves, along the line between the two charges' minima. A small v is a vacancy. These missed their lab check: 20 in HSE06, mostly in GaN, were too large by 0.17 eV on average (53% of their mean), as an offset and not a factor, though changes within a host were good to 28%."], "members": [{"member": "(+2/+1)", "note": "It lies on site 1 of In's 2 kinds (6 O at a mean 2.18 Å in the crystal).", "HSE06": 0.72, "DD-r²SCAN": 0.76, "HISS": 0.82, "r²SCAN": 0.61}, {"member": "(+1/0)", "note": "It lies on site 1 of In's 2 kinds (6 O at a mean 2.18 Å in the crystal). Its own record has further notes. r²SCAN's rests on an extended curve.", "HSE06": 0.73, "DD-r²SCAN": 0.78, "HISS": 0.85, "r²SCAN": 0.55}], "agreement": {"margin": 0.03, "all methods": {"on_each_member's_sign": {"disagree": 0}, "on_each_pair's_order": {"agree": 0, "disagree": 0}}, "DD-r²SCAN against HSE06": {"on_each_member's_sign": {"disagree": 0}, "on_each_pair's_order": {"agree": 0, "disagree": 0}, "mean_difference": 0.045, "mean_absolute_difference_as_percent_of_the_mean_size": 6.2, "mean_absolute_difference_in_changes_between_members_as_percent_of_their_mean_size": null}, "HISS against HSE06": {"on_each_member's_sign": {"disagree": 0}, "on_each_pair's_order": {"agree": 0, "disagree": 0}, "mean_difference": 0.11, "mean_absolute_difference_as_percent_of_the_mean_size": 15.2, "mean_absolute_difference_in_changes_between_members_as_percent_of_their_mean_size": null}, "r²SCAN against HSE06": {"on_each_member's_sign": {"disagree": 0}, "on_each_pair's_order": {"agree": 0, "disagree": 0}, "mean_difference": -0.145, "mean_absolute_difference_as_percent_of_the_mean_size": 20.0, "mean_absolute_difference_in_changes_between_members_as_percent_of_their_mean_size": null}}}, {"quantity": "the classical barrier to capturing an electron, in eV, where the level is in the gap and the curves give one under 2.5", "methods_and_checks": ["DFT, in supercells of 120 to 224 sites, with the screened hybrid HSE06, r²SCAN with 1/ε∞ of exact exchange (DD-r²SCAN), the middle-range hybrid HISS and plain r²SCAN. Each has its own band edges and its own curves, along the line between the two charges' minima. A small v is a vacancy. These missed their lab check: half of 16 in HSE06 were 0.12 to 2.3 eV where the measured activation energy is under 0.09, so a high one doesn't show that the real capture is slow."], "members": [{"member": "(+2/+1)", "note": "It lies on site 1 of In's 2 kinds (6 O at a mean 2.18 Å in the crystal). HISS's and r²SCAN's rest on an extended curve.", "r²SCAN": 0.0}, {"member": "(+1/0)", "note": "It lies on site 1 of In's 2 kinds (6 O at a mean 2.18 Å in the crystal). Its own record has further notes.", "DD-r²SCAN": 0.01, "HISS": 0.0}]}, {"quantity": "the classical barrier to capturing a hole, in eV, where the level is in the gap and the curves give one under 2.5", "methods_and_checks": ["DFT, in supercells of 120 to 224 sites, with the screened hybrid HSE06, r²SCAN with 1/ε∞ of exact exchange (DD-r²SCAN), the middle-range hybrid HISS and plain r²SCAN. Each has its own band edges and its own curves, along the line between the two charges' minima. A small v is a vacancy. These missed their lab check: half of 16 in HSE06 were 0.12 to 2.3 eV where the measured activation energy is under 0.09, so a high one doesn't show that the real capture is slow."], "members": [{"member": "(+2/+1)", "note": "It lies on site 1 of In's 2 kinds (6 O at a mean 2.18 Å in the crystal).", "r²SCAN": 0.06}, {"member": "(+1/0)", "note": "It lies on site 1 of In's 2 kinds (6 O at a mean 2.18 Å in the crystal). Its own record has further notes. HSE06's, DD-r²SCAN's and HISS's rest on an extended curve."}]}]}